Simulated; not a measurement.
{"formula": "AlSiO3", "space_group": "P-31m", "property": "elastic stiffness", "method": {"name": "r²SCAN, from the stresses under strains of about 1% with the atoms relaxed, at 0 K", "program": "dft", "known_error": "In our tests of r²SCAN on semiconductors and insulators without moments, the bulk modulus was typically 6% from the measured one (167 crystals), and the shear modulus 4%, mostly too high (57)."}, "notes": ["The constants are the independent ones, in Voigt's notation, with x along a and y in the plane of a and b.", "The first three moduli are a polycrystal's, as Hill's means of Reuss's and Voigt's bounds, and they give the sound speeds and the Debye temperature. The hydrostatic bulk modulus is a single crystal's, in the limit of zero pressure. The minimum conductivity is Cahill's estimate of what vibrations alone would carry in the same solid fully disordered, at high temperature, and isn't the crystal's.", "An elastically stable crystal can still have unstable vibrations.", "The remaining notes are on the crystal's structure and ground state.", "The gap in r²SCAN is typically 20 to 30% too narrow, by our tests."], "structure": {"cell": {"a": 4.712, "c": 5.587}, "sites": [["Al", "2c", "1/3", "2/3", 0], ["Si", "2e", 0, 0, 0.292], ["O", "6k", 0.33, 0, 0.1871]], "relaxed_in": "r²SCAN", "starting_structure": "a calculated one from the Alexandria database"}, "values": {"bulk_modulus_GPa": 167, "shear_modulus_GPa": 96.9, "young_modulus_GPa": 244, "poisson_ratio": 0.26, "elastically_stable": true, "elastic_constants_GPa": {"C11": 387, "C12": 99.8, "C13": 76.2, "C33": 260, "C44": 63.6, "C15": -22.7}, "density_g_per_cm3": 3.19, "hydrostatic_bulk_modulus_GPa": 164, "bulk_modulus_bounds_GPa": [164, 171], "shear_modulus_bounds_GPa": [87.7, 106], "universal_anisotropy_index": 1.1, "bulk_over_shear_modulus": 1.73, "young_moduli_along_x_y_z_GPa": [336, 336, 236], "linear_compressibilities_along_x_y_z_per_TPa": [1.6, 1.6, 2.91], "longitudinal_sound_speed_km_per_s": 9.65, "transverse_sound_speed_km_per_s": 5.52, "mean_sound_speed_km_per_s": 6.13, "debye_temperature_K": 827, "minimum_lattice_thermal_conductivity_W_per_m_K": 2.4}, "ground_state": {"method": "r²SCAN", "program": "dft", "energy_above_hull_meV_per_atom": 82, "magnetic_order": "none"}, "run_times": {"this_property": ["r²SCAN relaxation in a fixed cell for the elastic constants, 5 runs (10 atoms, 6×6×6 k-mesh): from 4 s (1 step) to 29 s (5 steps) on 4 vCPUs, summing to 84 s."]}}